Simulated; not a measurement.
{"formula": "Hf2RhCu3", "space_group": "P4mm", "property": "plasma frequency and Fermi velocity", "method": {"name": "r²SCAN", "program": "The DFT code and BoltzTraP2 26.3.1", "known_error": "In our tests on 28 metals, its plasma frequencies missed the measured ones by 13% in the median and were mostly too high, most of all in the magnets Fe and FeSn, at 1.7 and 2.6 times the measured."}, "notes": ["BoltzTraP2 interpolated the bands from 216 irreducible k-points. The sums over the Fermi surface are at 300 K, without spin–orbit coupling. The plasma frequency is Drude's, unscreened. All electrons are taken to have one mean free path λ, which isn't calculated. Correlations that make electrons heavier are left out."], "values": {"plasma_frequency_eV": 3.11, "rms_fermi_velocity_1e5_m_per_s": 3.92, "resistivity_times_mean_free_path_1e-16_ohm_m2": 21.4, "lowest_plasma_frequency_eV": 1.28, "highest_plasma_frequency_eV": 3.7, "resistivity_times_mean_free_path_along_best_axis_1e-16_ohm_m2": 14.9, "resistivity_times_mean_free_path_along_worst_axis_1e-16_ohm_m2": 164}, "structure": {"cell": {"a": 3.323, "c": 8.265}, "sites": [["Hf", "1a", 0, 0, 0], ["Hf", "1b", 0.5, 0.5, 0.4973], ["Rh", "1a", 0, 0, 0.333], ["Cu", "1a", 0, 0, 0.6787], ["Cu", "1b", 0.5, 0.5, 0.1615], ["Cu", "1b", 0.5, 0.5, 0.8283]], "relaxed_in": "r²SCAN", "starting_structure": "a calculated one from the Open Quantum Materials Database"}, "ground_state": {"method": "r²SCAN", "program": "dft", "energy_above_hull_meV_per_atom": 62, "magnetic_order": "none"}, "notes_on_the_results": {"notes": ["The plasma frequency is 3.70 eV in the ab plane and 1.28 along c, with a root mean square of 3.11. On their own k-mesh, these sums have 0.37 states per eV and atom at the Fermi level.", "The resistivity times λ is 14.9 × 10⁻¹⁶ Ω m² in the ab plane and 164 along c, with a harmonic mean of 21.4."]}, "run_times": {"this_property": ["r²SCAN single point with band energies, 3 runs (6 atoms, 486 k-points): from 20 s (bands at 90 k-points) to 35 s (bands at 320 k-points) on 4 vCPUs (AMD EPYC), summing to 84 s.", "BoltzTraP2, band interpolation and Boltzmann transport, 2 runs (6 atoms): 3 s (3 bands, 90 irreducible k-points) and 3 s (4 bands, 216 irreducible k-points) on 4 vCPUs (Intel Xeon).", "Together these used 6.0 vCPU-minutes."]}}